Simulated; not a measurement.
{"formula": "YCo2Al", "space_group": "Pmma", "property": "Bader charges", "method": {"name": "r²SCAN, with Bader's analysis of the density", "program": "our DFT code", "known_error": "In our tests on over 100 crystals, our DFT code's and VASP's mean charges of an element differed by 0.01 e in the median, and by about 0.3 e at most, in perchlorates, where our DFT code's match a calculation with all the electrons."}, "notes": ["Sites are numbered by element in the order of the structure's list, and are given only where an element's atoms differ by 0.05 e or more.", "A Bader charge is not an oxidation state: in a salt it's usually smaller, and in an alloy it also counts how the atoms share the space.", "Our own script averages the atoms' charges, and gives any maximum of the density on a bond between two like atoms of a non-metal or metalloid to those atoms.", "Electrons between the atoms, as in an electride, count as an atom's unless the density has a maximum there.", "The remaining notes are on the crystal's structure and ground state.", "r²SCAN puts the magnetic metals Cr, Fe and Co too low in energy beside many of their compounds, so one that has been made can seem unstable, most of all where that element is among its competing phases.", "r²SCAN can give a metal moments that are too large, or that the real one lacks, and can choose the wrong order."], "caution": "The crystal's structure or ground state is in some doubt; see the notes after the results.", "structure": {"cell": {"a": 4.895, "b": 3.965, "c": 6.904}, "sites": [["Y", "2e", 0.25, 0, 0.3111], ["Co", "2b", 0, 0.5, 0], ["Co", "2e", 0.25, 0, 0.9019], ["Al", "2f", 0.25, 0.5, 0.6665]], "relaxed_in": "r²SCAN", "starting_structure": "a calculated one from the Alexandria database"}, "values": {"mean_charges_e": {"Y": 1.54, "Co": -0.74, "Al": -0.06}, "charges_of_unlike_sites_e": {"Co1": -0.53, "Co2": -0.95}, "mean_basin_volumes_Å3": {"Y": 15.9, "Co": 15.7, "Al": 19.7}}, "ground_state": {"method": "r²SCAN", "program": "our DFT code", "energy_above_hull_meV_per_atom": 32, "magnetic_order": "ferromagnetic", "kind_of_order_is_decided_in_this_method": false}, "notes_on_the_results": {"notes": ["The remaining notes are on the crystal's structure and ground state.", "The magnetic order is undecided, since the lowest states are too close to rank with confidence."]}, "run_times": {"this_property": ["Our DFT code, r²SCAN single point with Bader charges (8 atoms, 660 k-points, spin-polarised): 43 s on 16 vCPUs (AMD EPYC)."]}}